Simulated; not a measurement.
{"formula": "Rb3PbPu3S8", "space_group": "R-3m", "property": "magnetic ground state among collinear orders", "method": {"name": "r²SCAN+rVV10", "program": "dft", "known_error": "On compounds of Ce, Yb and the actinides in our tests, it told rightly whether a magnet has a net moment or is an antiferromagnet in 29 of 41, and gave moments to 30 of 43 that have no magnetic order."}, "notes": ["The moments are spins alone, and a site's is that within a sphere whose radius is about 0.4 of its atom's shortest bond.", "A label such as S1 counts that element's sites, in the structure's order.", "The values with spin–orbit coupling rest on a further run, with no atom moved and the spins started along c. All the others leave it out. A small change in an actinide's spin doesn't show that the coupling matters little.", "The polarisation is averaged over about 0.1 eV.", "A partly filled 5f shell has several states in r²SCAN, and a calculation can end in one that is up to 0.1 eV per atom above the lowest, with another gap and another ranking of the magnetic orders.", "The moments on plutonium are the spins alone, without the orbital moment, which opposes the spin and is usually as large or larger. The real moments on plutonium, and their order, may be quite different, or they may vanish. With five 5f electrons plutonium's real moment is about 1 μB at most, and with six it is zero, so a larger spin here doesn't mean a larger real moment.", "r²SCAN+rVV10 can give a metal moments that are too large, or that the real one lacks, and can choose the wrong order."], "caution": "Some of these results are doubtful; see the notes after them.", "structure": {"cell": {"a": 8.222, "c": 22.626}, "sites": [["Rb", "9d", 0.5, 0, 0.5], ["Pb", "3a", 0, 0, 0], ["Pu", "9e", 0.5, 0, 0], ["S", "6c", 0, 0, 0.2692], ["S", "18h", 0.1549, 0.8451, 0.6021]], "relaxed_in": "r²SCAN+rVV10", "starting_structure": "a calculated one from the Alexandria database"}, "values": {"magnetic_order": "ferromagnetic", "kind_of_order_is_decided_in_this_method": false, "net_moment_μB_per_formula_unit": 13.0, "magnetisation_T": 0.34, "site_moments_μB": {"Pu": [4.31, 4.27], "S1": -0.08, "S2": -0.09}, "spin_polarisation_at_fermi_level_percent": 100, "whole_band_gap_of_the_insulating_spin_eV": 1.97, "with_spin_orbit": {"sizes_of_spin_moments_μB": {"Pu": 4.08}, "net_spin_moment_μB_per_formula_unit": 12.54}, "without_it_on_the_same_k_points": {"sizes_of_spin_moments_μB": {"Pu": 4.28}, "net_spin_moment_μB_per_formula_unit": 13.0}, "list_of_orders_from_another_structure_or_filling": [{"order": "spins opposed in 2/3 of the Pu–Pu pairs at 4.11 Å and 2/3 at 7.91 Å", "energy_meV_per_magnetic_atom": -24}, {"order": "parallel spins", "energy_meV_per_magnetic_atom": 0}, {"order": "spins opposed in none of the Pu–Pu pairs at 4.11 Å and all at 7.91 Å", "energy_meV_per_magnetic_atom": 0.0}, {"order": "spins opposed in 2/3 of the Pu–Pu pairs at 4.11 Å and 1/3 at 7.91 Å", "energy_meV_per_magnetic_atom": 18.1}]}, "ground_state": {"method": "r²SCAN+rVV10", "program": "dft", "energy_above_hull_meV_per_atom": 19}, "notes_on_the_results": {"notes": ["By their coarse meshes of k-points, the list's energies can be several meV off.", "The magnetic order is undecided, since an order that lay near or below parallel spins in rougher runs has no final run on this structure. The values are for the lowest that has one.", "This is the lowest state found from four collinear starts. The list's distances and energies, per Pu, are from rougher runs with fewer k-points, on the structure to which parallel spins first relaxed. With the two compared states relaxed and with the full k-points, the best other state lies 10.1 meV per Pu higher.", "Parallel spins gain 42 meV per Pu by a distortion that changes the crystal's symmetry, to which an opposed order led. Much of that gain may come from another filling of the f orbitals, and not from the atoms' moves.", "A distortion to a lower symmetry strains the crystal by up to 0.8% and shifts atoms by up to 0.01 Å, which is averaged out in the structure that is given.", "Another order, which lay level with parallel spins in the rougher runs, has no final run on this state's structure. So their lead may be smaller.", "The list is from before parallel spins gained 42 meV per Pu, so its differences hold much of that gain, and aren't couplings of the spins.", "It is a half-metal, with its gap in the minority spin. r²SCAN puts the filled 5f levels of plutonium too high and the empty ones too low, which can close a gap, and then makes its magnetic order and spin polarisation unreliable.", "Spin–orbit coupling takes the ground state's density of states at the Fermi level from 0.56 to 0.85 per eV per atom. So large a change may come from a sharp peak, and is then unreliable."]}}